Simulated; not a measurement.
{"formula": "BaV2O6", "space_group": "P-31m", "property": "effective masses", "method": {"name": "r²SCAN without spin–orbit coupling or phonons, as the bare bands' conductivity masses, averaged over each edge's carriers at 300 K", "program": "The DFT code and BoltzTraP2 26.3.1", "known_error": "In our tests against HSE06 with spin–orbit coupling, r²SCAN's mean masses were 8% off for the electrons of 12 semiconductors and 13% off for the holes of nine, which were mostly too light."}, "notes": ["A carrier's mass is the harmonic mean over directions.", "The distance to the next band is the least at one k-point, among the states within 0.1 eV of the edge.", "Values are capped at 50 mₑ. A heavier mass is only rough, and the interpolation's noise can make it far too light.", "Coordinates of k are in the reciprocal axes of the conventional cell.", "The remaining notes are on the crystal's structure and ground state.", "The gap in r²SCAN is typically 20 to 30% too narrow, by our tests."], "structure": {"cell": {"a": 5.025, "c": 5.607}, "sites": [["Ba", "1a", 0, 0, 0], ["V", "2d", "1/3", "2/3", 0.5], ["O", "6k", 0.4213, 0, 0.3037]], "relaxed_in": "r²SCAN", "starting_structure": "a calculated one from the Alexandria database"}, "values": {"electron_mass_mₑ": 1.7, "electron_masses_by_direction_mₑ": {"in the ab plane": 1.1, "along c": "over 50"}, "electron_density_of_states_mass_mₑ": 6.1, "effective_density_of_conduction_states_at_300_K_per_cm3": 3.8e+20, "conduction_bottom_at": "near k = (0.66, −0.33, 0.12)", "distance_to_the_next_conduction_band_eV": 0.45, "hole_mass_mₑ": 1.2, "hole_masses_by_direction_mₑ": {"in the ab plane": 1.1, "along c": 1.4}, "hole_density_of_states_mass_mₑ": 1.1, "effective_density_of_valence_states_at_300_K_per_cm3": 3e+19, "valence_top_at": "Γ", "distance_to_the_next_valence_band_eV": 0.42}, "ground_state": {"method": "r²SCAN", "program": "dft", "energy_above_hull_meV_per_atom": 94, "magnetic_order": "none"}, "notes_on_the_results": {"notes": ["Electrons, whose edge lies at a point near k = (0.66, −0.33, 0.12): 1.11 mₑ in the ab plane and 730 along c, with a harmonic mean of 1.67. Their density-of-states mass, with all bands and valleys, is 6.10 mₑ. At the edge's own wavevector, the next band lies 0.60 eV higher. Among the states within 0.1 eV of the edge, that vertical distance falls to about 0.45 eV.", "The remaining notes are on the crystal's structure and ground state.", "The crystal lies 94 meV per atom above another structure of this formula, one from the Materials Project in space group C222."]}, "run_times": {"this_property": ["r²SCAN single point with band energies, 4 runs (9 atoms, 81 k-points): from 6 s (bands at 1 k-point) to 16 s (bands at 194 k-points) on 4 vCPUs (AMD EPYC), summing to 46 s.", "r²SCAN single point with band energies, 2 runs (9 atoms, 81 k-points, bands at 320 k-points): 6 to 7 s each on 16 vCPUs (AMD EPYC).", "BoltzTraP2, band interpolation and Boltzmann transport (9 atoms, 3 bands, 376 irreducible k-points): 7 s on 4 vCPUs (AMD EPYC).", "Together these used 7.0 vCPU-minutes."]}}